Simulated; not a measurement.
{"formula": "ScRh3B", "space_group": "Pm-3m", "property": "surface energy and work function", "of": {"face": "(1 1 1)", "termination": "half a plane of B, with ScRh3 at 1.18 Å beneath it as cut"}, "method": {"name": "r²SCAN on a slab", "program": "dft", "known_error": "In our r²SCAN tests, work functions were 0.2 eV too low on average and up to 0.7 (37 faces of 16 crystals), and five elements' mean surface energies within 21% of measurement; compounds' are untested."}, "notes": ["The surface stress is rough: in our test on one face of a metal, it went from 0.8 to 1.9 N/m with the mesh and the thickness.", "The cut leaves half of one plane on each side, and a face that ends in a whole plane can have very different values.", "The cut breaks 20.7 Rh–Rh (2.89 Å), 20.7 Sc–Rh (2.89 Å) and 10.3 Rh–B (2.05 Å) bonds per nm², for the two new faces together.", "The slab is bare and stoichiometric. A learned potential (PET-OMat) chose its cut and starting positions, from which r²SCAN relaxed it. A reconstruction may have been missed, and no other thickness was tried."], "structure": {"cell": {"a": 4.091}, "sites": [["Sc", "1a", 0, 0, 0], ["Rh", "3c", 0, 0.5, 0.5], ["B", "1b", 0.5, 0.5, 0.5]], "relaxed_in": "r²SCAN", "starting_structure": "a measured one from the Crystallography Open Database", "slab": {"atoms": 60, "thickness_A": 14.2, "surface_cell": {"a": 5.79, "b": 10.02, "gamma": 90.0}}}, "values": {"surface_energy_J_per_m2": 2.3, "work_function_eV": 4.81, "tensile_surface_stress_averaged_over_directions_N_per_m": 1.6, "outer_atoms_move_out_from_slab_middle_A": {"B": -0.05}}, "ground_state": {"method": "r²SCAN", "program": "dft", "energy_above_hull_meV_per_atom": 0, "magnetic_order": "none"}, "notes_on_the_results": {"notes": ["Another cut of this face gives 2.31 J/m², as the mean of its two sides."]}, "run_times": {"this_property": ["The learned potential PET-OMat, first guess at the structure, which DFT may not use (5 atoms): 9 s on 4 vCPUs (AMD EPYC).", "The learned potential PET-OMat, screening and relaxations of candidate slabs, 3 runs (at most 112 atoms): from 28 s (1 face) to 2.3 min (7 faces) on 16 vCPUs (AMD EPYC), summing to 3.3 min.", "r²SCAN relaxation in a fixed cell, 3 runs (cell with vacuum): from 66 s (25 atoms, 63 k-points, 6 steps) to 86 s (20 atoms, 81 k-points, 6 steps) on 4 vCPUs (Intel Xeon), summing to 3.8 min.", "r²SCAN relaxation in a fixed cell, 2 runs (cell with vacuum, 5 steps): 44 s (50 atoms, 35 k-points) and 64 s (60 atoms, 28 k-points) on 16 vCPUs (AMD EPYC).", "r²SCAN single point, 3 runs (cell with vacuum): from 14 s (20 atoms, 196 k-points) to 64 s (60 atoms, 60 k-points) on 16 vCPUs (AMD EPYC), summing to 2.2 min.", "r²SCAN single point, 7 runs: from 17 s (5 atoms, 3,136 k-points) to 1.7 min (25 atoms, 140 k-points, cell with vacuum) on 4 vCPUs, summing to 7.1 min.", "Together these used 2.7 vCPU-hours.", "These runs were for 5 cuts of its faces together."]}}